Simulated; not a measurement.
{"formula": "Ba2Au3Zn", "space_group": "Fmmm", "property": "Mössbauer parameters", "of": {"nucleus": "197Au"}, "method": {"name": "r²SCAN", "program": "dft", "known_error": "Those of linear gold(I) were 11 to 38% too small, and those of square-planar gold(III) up to 1.9 mm/s off, most of all where the measured one is near zero."}, "notes": ["Spin–orbit coupling is left out, which can move the gradients at and beside Au. In our tests it moved some heavy elements' by next to nothing, and Bi's in Bi₂Se₃ by over half.", "The line was fitted to shifts from −1.47 to +2.45 mm/s, so one outside that range may be further off."], "structure": {"cell": {"a": 8.735, "b": 9.467, "c": 16.367}, "sites": [["Ba", "8f", 0.25, 0.25, 0.25], ["Ba", "8g", 0.2431, 0, 0], ["Au", "8i", 0, 0, 0.1742], ["Au", "16m", 0, 0.2374, 0.413], ["Zn", "8i", 0, 0, 0.3337]], "relaxed_in": "r²SCAN", "starting_structure": "a calculated one from the Open Quantum Materials Database"}, "values": {"sites": {"Au1": {"isomer_shift_mm_per_s": null, "quadrupole_splitting_mm_per_s": 2.57, "Vzz_1e21_V_per_m2": 24.1, "asymmetry": 0.18, "Vzz_axis": "along a"}, "Au2": {"isomer_shift_mm_per_s": null, "quadrupole_splitting_mm_per_s": 2.74, "Vzz_1e21_V_per_m2": 25.7, "asymmetry": 0.14, "Vzz_axis": "along a"}}}, "ground_state": {"method": "r²SCAN", "program": "dft", "energy_above_hull_meV_per_atom": 0, "magnetic_order": "none"}, "notes_on_the_results": {"notes": ["The parameters are for atoms at rest. Velocities are for the γ ray of 77.3 keV. The splitting has the sign of eQVzz, for the ground level's tabulated quadrupole moment Q of +547 mb (Stone, IAEA, INDC(NDS)-0833, 2021). A site's number counts its element's sites in the structure's order.", "At Au1 the isomer shift comes out as +5.68 mm/s.", "At Au2 the isomer shift comes out as +5.72 mm/s.", "By Löwdin's projections in the DFT code, Au1's d orbitals hold 9.74 electrons, and dxy + dx²−y² − (dxz + dyz)/2 − dz² is −0.01, with z along the axis of Vzz; Au2's d orbitals hold 9.75 electrons, and dxy + dx²−y² − (dxz + dyz)/2 − dz² is −0.01, with z along the axis of Vzz. These counts move charge from anions to cations, so they compare only between sites with like neighbours, and to about 0.03 electron. A positive imbalance makes Vzz more positive, but uneven p orbitals, which aren't counted, often outweigh it.", "The isomer shift is against a source in Pt, from the density at the nucleus by a straight line that is fitted to the measured shifts of 12 sites. It misses those by nearly a fifth of their range, so the shift isn't given as a value."]}, "run_times": {"this_property": ["r²SCAN single point with electric field gradients (12 atoms, 600 k-points): 4.6 min on 4 vCPUs (Intel Xeon).", "r²SCAN single point with electric field gradients on a coarser k-mesh as a check (12 atoms, 252 k-points): 53 s on 4 vCPUs (Intel Xeon).", "r²SCAN single point (12 atoms, 252 k-points): 20 s on 16 vCPUs (AMD EPYC).", "Together these used 27 vCPU-minutes."]}}